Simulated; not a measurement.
{"formula": "Na2Cu(NO3)4", "space_group": "P2_1/c", "property": "barrier to an ion's migration", "of": {"ion": "Na", "charge": 1, "mechanism": "vacancy", "path": "the easiest"}, "method": {"name": "HSE06 in a supercell, on paths from nudged elastic bands in the learned potential PET-OMat", "program": "The DFT code, with UPET 0.3.1 and ASE 3.30 for the paths", "known_error": "In our tests on 21 barriers of charged defects in insulators, nearly all of them vacancies, HSE06 missed the measured one by 0.16 eV on average and was too low in 17, where r²SCAN missed by 0.13 eV; none of those tests was on a magnet."}, "notes": ["The barrier is the least energy, above the lowest form of one isolated vacancy, at which the hops that were found join into an endless path. The energy to make the vacancy, its binding to other defects, and zero-point motion are left out.", "The supercell has 76 atoms and repeats every 10.4 Å, with the crystal's lattice held. The vacancy is made by removing Na⁺, against a uniform background charge, so no polaron goes with it. The lattice is r²SCAN's, and HSE06's own could give another barrier. The potential has no notion of charge, so its own energies may be those of another charge.", "The potential's own figures and the size corrections come from structures that the learned potential PET-OMat relaxed and DFT didn't. The potential was trained on PBE, and has no notion of charge.", "Each energy has its own size correction, for the strain between the defect and its periodic copies, which the potential finds in a cell of 304 atoms.", "HSE06 samples the supercell's whole zone with one special k-point.", "The search follows a limited number of forms and hops, and can miss a lower path.", "Fixed settings of the search for hops, unless a run says otherwise: BFGS relaxes the defect's forms to 0.015 eV/Å or for 150 steps, whichever comes first. Each hop is first relaxed halfway along, in up to 5 of the roomiest ways past the atoms in between. Only hops that may bear on a barrier, and a few more, get a band, by one of those ways. Another way gets one only if its middle lies below that band's top, so a lower way can be missed. A band starts with 5 to 9 images between its ends, and has springs of 1 eV/Å² and the improved tangent. FIRE moves it to 0.3 eV/Å or for 25 steps, and then, with its top image climbing and looser limits for the others, to 0.04 eV/Å or for 80 steps. A band that passes a resting place is split there. A top image that hasn't settled is then moved on its own, by BFGS. A hop is given up if its ends relax to other places, if over 0.12 eV/Å is left on its top image, or if an atom jumps over 2.2 Å between images. In a larger cell BFGS relaxes each form and saddle to 0.01 eV/Å or for 110 steps, with a saddle kept from moving along its unstable mode, or along its band if none is found. It counts as lost there if its fastest atom's distance to one of its 4 nearest neighbours changes by over 0.3 Å. Any band still running 120 minutes into the search is stopped, and so is any relaxation at 180 minutes.", "Fixed settings of the denser bands in PET-OMat: up to 12 hops that still have no saddle, and may decide the easiest path or the barrier that was asked for, get such bands from two starts, and keep the lower. Those have 7 to 35 images between their ends, whatever number the run has set, and springs of 5 eV/Å². FIRE moves them whole for up to 250 steps, and only then do their top images climb, by BFGS. They are given up 220 minutes into the search, and in this potential the search's other two limits on time are 180 minutes longer than usual.", "Fixed settings of DFT's correction of a hop: it takes up to 10 quasi-Newton steps, which start from the potential's force constants and move no atom over 0.2 Å. They end once the next is predicted to change the energy by under 0.02 eV, or 0.06 after the last that is allowed, and that change is added. A saddle whose first forces reach 0.15 eV/Å (rms) is also tested by a step off it, if any step is left. HSE06 takes its own such steps after the semilocal functional's, from that one's geometry and force constants wherever it has settled the cell.", "The remaining notes are on the crystal's structure and ground state.", "r²SCAN can choose the wrong magnetic order, or give one to a crystal that really has none."], "caution": "Some of these results are doubtful; see the notes after them.", "structure": {"cell": {"a": 6.989, "b": 7.705, "c": 8.946, "beta": 91.17}, "sites": [["Na", "4e", 0.2784, 0.0638, 0.3855], ["Cu", "2a", 0, 0, 0], ["N", "4e", 0.1428, 0.1019, 0.7276], ["N", "4e", 0.3043, 0.7118, 0.5608], ["O", "4e", 0.0466, 0.5251, 0.1886], ["O", "4e", 0.1494, 0.1453, 0.8675], ["O", "4e", 0.1678, 0.6992, 0.4626], ["O", "4e", 0.2348, 0.1916, 0.6411], ["O", "4e", 0.3252, 0.5971, 0.6554], ["O", "4e", 0.4083, 0.6588, 0.0535]], "relaxed_in": "r²SCAN", "starting_structure": "a calculated one from the Materials Project"}, "values": {"barrier_eV": 0.4, "path_crosses_the_crystal": "along a", "hops_calculated_in_DFT": [{"between": "two Na sites", "length_Å": 3.81, "saddle_above_the_lowest_form_eV": 0.38}, {"between": "two Na sites", "length_Å": 4.54, "saddle_above_the_lowest_form_eV": 0.4}, {"between": "two Na sites", "length_Å": 5.53, "saddle_above_the_lowest_form_eV": 0.58}], "neighbours_of_the_moving_ion": {"at_the_limiting_saddle": "6 O at 2.22 to 2.57 Å and 4 N at 2.72 to 3.17 Å", "nearest_other_atom_there": "O at 3.10 Å", "nearest_O_there_had_they_not_moved": "1.72 to 2.62 Å", "nearest_O_when_it_is_on_its_lattice_site": "6 at 2.36 to 2.51 Å"}, "size_correction_in_the_barrier_eV": -0.08, "by_the_learned_potential_alone": {"barrier_eV": 0.47, "energies_along_the_limiting_hop_without_size_correction_eV": [0.01, 0.11, 0.28, 0.46, 0.55, 0.46, 0.28, 0.11, 0.01], "limiting_hop_bows_by_Å": 0.2}}, "ground_state": {"method": "r²SCAN", "program": "dft", "energy_above_hull_meV_per_atom": 0, "magnetic_order": "ferromagnetic", "kind_of_order_is_decided_in_this_method": false}, "notes_on_the_results": {"notes": ["For comparison, r²SCAN by the DFT code puts the limiting saddle 0.43 eV above the same form of the vacancy, with the same correction for the cell's size, where HSE06 has 0.40.", "The supercell's net moment is 4.0 μB with the vacancy at rest, and 4.0 at the saddle. Each was started from one pattern of spins, and other states of the spins or orbitals, which weren't searched, could shift the barrier.", "On the vacancy as r²SCAN had relaxed it, HSE06 found forces of 0.75 eV/Å (rms), and took 2 steps, which moved atoms by up to 0.09 Å. On the saddle as r²SCAN had relaxed it, HSE06 found forces of 0.73 eV/Å (rms), and took 2 steps, which moved atoms by up to 0.07 Å.", "Of 10 candidate hops, the potential has a finished band for 4. With no correction for the cell's size, it has the limiting hop's top at 0.55 eV. The lowest hop that this calculation left to the potential is one of 5.31 Å in the bc plane, with its top at 0.96 eV. Those with no finished band include one of 6.99 Å along a, whose roughly relaxed middle lies at 1.09 eV.", "HSE06's barrier was sought only for the easiest path. In the semilocal functional, the easiest path takes 0.47 eV, and joining hops into one network in all three directions takes 0.61 eV, by a calculation that rests partly on structures which only the potential relaxed.", "To the potential this lattice is squeezed, with a mean pressure of 1.9 GPa, which can shift its own values. PET-OMat takes no spins as input, and learned mostly from parallel ones.", "In the supercell the potential has 0.55 eV for the saddle that limits its own easiest path, and on the same structures, with no atom moved, a second potential, MACE-MPA-0, has 0.65 eV.", "The remaining notes are on the crystal's structure and ground state.", "The magnetic order is undecided, since the lowest states are too close to rank with confidence.", "The gap depends on the order: in r²SCAN and on the same k-points, another state, with opposed spins and no net moment, has a gap that is 0.05 eV wider.", "Without a U, the gap in r²SCAN of a compound with moments on an open d shell can be several times too narrow."]}, "run_times": {"this_property": ["PBEsol+U single point, 2 runs (38 atoms, 8 k-points, spin-polarised): 16 to 18 s each on 4 vCPUs (Intel Xeon).", "PBEsol+U search for the lowest filling of the orbitals (38 atoms, 8 k-points, spin-polarised, light settings): 25 s on 4 vCPUs (Intel Xeon).", "HSE06 single point, 17 runs (spin-polarised): from 16 s (38 atoms, 4 k-points) to 4.9 min (75 atoms, 1 k-point, charged cell) on 16 vCPUs, summing to 30 min.", "r²SCAN single point, 15 runs (spin-polarised): from 17 s (38 atoms, 4 k-points) to 74 s (75 atoms, 1 k-point, charged cell) on 4 vCPUs, summing to 9.9 min.", "The learned potential PET-OMat, relaxations and nudged elastic bands for a vacancy's hops, then single points of the smaller cell in MACE-MPA-0 (75 atoms, at least 4 paths, minima and saddles relaxed again with 303 atoms): 10 min on 16 vCPUs (AMD EPYC).", "The learned potential PET-OMat, finite-difference Hessian to precondition DFT's steps, 4 runs (75 atoms): 62 to 75 s each on 4 vCPUs (AMD EPYC), summing to 4.8 min.", "Together these used 12 vCPU-hours."]}}